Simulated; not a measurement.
{"formula": "WMoO6", "space_group": "Amm2", "property": "point defect", "of": {"defect": "O vacancy", "site": ["O", "4e", 0.5, 0.2443, 0.3425]}, "method": {"name": "HSE06 supercell at one k-point, with the atoms held where r²SCAN left them after a search in PBEsol, and corrected for its size", "program": "VASP 6.6.1, with our DFT code for the band gap and the permittivities, and pydefect 0.10.1 for the correction", "known_error": "Seven anion vacancies' levels were 0.5 eV from measured ones on average."}, "notes": ["In such a compound of Mo and W, HSE06's gap may be too wide as well as too narrow, and the levels' depths err with it.", "The remaining notes are on the crystal's structure and ground state.", "The gap in r²SCAN is typically 20 to 30% too narrow, by our tests."], "caution": "Some of these results are doubtful; see the notes after them.", "structure": {"cell": {"a": 7.364, "b": 5.512, "c": 5.559}, "sites": [["W", "2a", 0, 0, 0], ["Mo", "2b", 0.5, 0, 0.1482], ["O", "4c", 0.2509, 0, 0.0693], ["O", "4d", 0, 0.2455, 0.7965], ["O", "4e", 0.5, 0.2443, 0.3425]], "relaxed_in": "r²SCAN", "starting_structure": "a calculated one from the Materials Project"}, "values": {"host_band_gap_eV": 2.73, "stable_charges": [2, 1, 0], "further_charges_may_be_stable": true, "transition_levels": [{"charges": "+2/+1", "above_valence_band_eV": 2.19, "below_conduction_band_eV": 0.53}, {"charges": "+1/0", "above_valence_band_eV": null, "below_conduction_band_eV": null}]}, "ground_state": {"method": "r²SCAN", "program": "our DFT code", "energy_above_hull_meV_per_atom": 7, "magnetic_order": "none"}, "notes_on_the_results": {"notes": ["Charges from +2 to 0 were calculated, in a supercell of 64 atoms whose images lie 10.7 Å apart. There, at one mean-value k-point, away from Γ, VASP relaxed six defect structures with PBEsol, and then, with r²SCAN, the best at each charge that the defect held. A relaxation stops, often at its first step in the second functional, once it is predicted to gain under 4 meV more in the first or 8 meV in the second, and that gain is counted. One that runs out of steps may have up to 50 meV left. The size correction (after Kumagai and Oba) uses a static permittivity of 9 to 176 by axis. Of three sites it is on the one that is lowest at a charge of +2, by 0.33 and 1.47 eV in PBEsol. Its other charges were started only there, and on another site its levels may differ.", "VASP then ran HSE06 on three of the defect's structures and on the perfect cell, with the atoms held. Those are the states that were stable in r²SCAN or might become so, and the hybrid hasn't tested any other charge. The valence-band top is the perfect cell's highest level, moved by r²SCAN's step from its k-point to the true top, and the gap of 2.7 eV is HSE06's by our DFT code. These values leave out spin–orbit coupling, which narrows the ground state's gap by 0.07 eV.", "As the Fermi level rises through the gap, the defect's charge goes from +2 to +1, then 0. (+2/+1) lies 2.19 eV above the valence-band top and 0.53 eV below the conduction-band bottom. (+1/0) isn't settled: at a charge of 0, a further electron may well be held like the one before it, but this method can't show by how much. It isn't known whether the defect can turn negative.", "Counting from the valence-band top, the study from r²SCAN's energies, in the same gap, has (+2/+1) at 1.92 eV; (+1/0) not settled. That study's energy at a charge of +1 isn't plain r²SCAN's, whose self-interaction tends to spread a carrier. The trapped electron's energy is taken from its orbital, as calculated in the same structure without that carrier. Not all of that study's levels are settled.", "At a charge of +2, its nearest Mo (at first 1.73 Å away) moves about 0.55 Å outwards. At a charge of +1, with one unpaired electron and 61% of the atoms' spin on two Mo, its nearest Mo (at first 1.73 Å away) moves about 0.6 Å outwards.", "At a charge of +1, HSE06 leaves a force of 1.7 eV/Å, net of any in the perfect cell, on an atom, so that state might gain up to some tenths of an eV by relaxing. With self-interaction taken out, the study in r²SCAN traps an electron 0.80 eV from the conduction-band bottom, at a charge of +1. Methods can differ by half an eV or more on such a carrier, even on one structure.", "Another form of this crystal is 4 meV per atom lower, so this one may be unstable to a distortion that this supercell can't hold."]}, "run_times": {"this_property": ["Our DFT code, r²SCAN single point (8 atoms, 72 k-points): 5 s on 4 vCPUs (AMD EPYC).", "Our DFT code, HSE06 single point with band energies (8 atoms, 72 k-points, bands at 2 k-points): 24 s on 16 vCPUs (AMD EPYC).", "Our DFT code, r²SCAN single point with band energies (8 atoms, 200 k-points, bands at 4 k-points): 11 s on 4 vCPUs (AMD EPYC).", "Our DFT code, r²SCAN DFPT Γ-point phonons, permittivity and Born charges with their ground state (8 atoms, 128 k-points, further k-points of its own for the field's response): 18 s on 16 vCPUs (AMD EPYC).", "Our DFT code, r²SCAN DFPT Γ-point phonons with their ground state (8 atoms, 512 k-points): 22 s on 16 vCPUs (AMD EPYC).", "pydefect, finite-size charge corrections, 13 runs: 2 to 4 s each on 4 vCPUs, summing to 38 s.", "Its runs, timed or not, include those on the perfect crystal, and the semilocal search for the defect's structures."]}}